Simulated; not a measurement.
{"formula": "Ni9Al3C", "space_group": "P4/mmm", "property": "electric field gradients and quadrupole couplings", "method": {"name": "r²SCAN", "program": "our DFT code", "known_error": "In our tests on 74 crystals, 83 quadrupole couplings of various elements lay typically 10% from the measured ones, and within 25% four times in five, though small ones can be far off."}, "notes": ["The gradients are for atoms at rest. Vzz is the tensor's principal value of largest size. A coupling is the size of eQVzz/h, for the isotope's tabulated quadrupole moment Q (Stone, IAEA, INDC(NDS)-0833, 2021). A site's number counts its element's sites in the structure's order.", "The gradient at Ni1, Ni2, Ni3 and Ni4 is less sure than the known error says. In our repeats of gradients over 0.3 × 10²¹ V/m² that passed our other checks, our DFT code's and VASP's sizes differed by over a quarter at 17 of 48 sites of Ni and 12 of 44 of Ir, against 4% of all others."], "caution": "Some of these results are doubtful; see the notes after them.", "structure": {"cell": {"a": 3.671, "c": 10.389}, "sites": [["Ni", "1a", 0, 0, 0], ["Ni", "2e", 0, 0.5, 0.5], ["Ni", "2g", 0, 0, 0.3233], ["Ni", "4i", 0, 0.5, 0.1597], ["Al", "1c", 0.5, 0.5, 0], ["Al", "2h", 0.5, 0.5, 0.3146], ["C", "1b", 0, 0, 0.5]], "relaxed_in": "r²SCAN", "starting_structure": "a calculated one from the Materials Project"}, "values": {"sites": {"Ni1": {"Vzz_1e21_V_per_m2": -2.88, "asymmetry": 0.0, "isotope": "61Ni", "quadrupole_coupling_size_MHz": 11.3, "highest_NQR_line_MHz": 5.64}, "Ni2": {"Vzz_1e21_V_per_m2": -0.91, "asymmetry": 0.32, "isotope": "61Ni", "quadrupole_coupling_size_MHz": 3.57, "highest_NQR_line_MHz": 1.82}, "Ni3": {"Vzz_1e21_V_per_m2": 2.26, "asymmetry": 0.0, "isotope": "61Ni", "quadrupole_coupling_size_MHz": 8.84, "highest_NQR_line_MHz": 4.42}, "Ni4": {"Vzz_1e21_V_per_m2": -3.34, "asymmetry": 0.12, "isotope": "61Ni", "quadrupole_coupling_size_MHz": 13.1, "highest_NQR_line_MHz": 6.56}, "Al1": {"Vzz_1e21_V_per_m2": 0.1, "asymmetry": 0.0, "Vzz_axis": "along c", "isotope": "27Al", "quadrupole_coupling_size_MHz": 0.349, "highest_NQR_line_MHz": 0.105}, "Al2": {"Vzz_1e21_V_per_m2": 0.33, "asymmetry": 0.0, "Vzz_axis": "along c", "isotope": "27Al", "quadrupole_coupling_size_MHz": 1.18, "highest_NQR_line_MHz": 0.355}, "C": {"Vzz_1e21_V_per_m2": 0.25, "asymmetry": 0.0}}}, "ground_state": {"method": "r²SCAN", "program": "our DFT code", "energy_above_hull_meV_per_atom": 55, "magnetic_order": "none"}, "notes_on_the_results": {"notes": ["By Löwdin's projections, Al1's p orbital along the axis of Vzz holds 0.81 electrons, and the two across it 0.85 each on average; Al2's p orbital along the axis of Vzz holds 0.81 electrons, and the two across it 0.85 each on average. These counts move charge from anions to cations, so they compare only between sites with like neighbours, and to about 0.03 electron. In our tests an imbalance of under 0.2 electron followed the gradient poorly.", "At Ni1, Ni2, Ni3, Ni4 and C, a coarser mesh of k-points may change the gradient by up to a quarter, or by 0.04 × 10²¹ V/m² where it is small."]}, "run_times": {"this_property": ["Our DFT code, r²SCAN single point with electric field gradients (13 atoms, 1,296 k-points): 15 s on 16 vCPUs (AMD EPYC).", "Our DFT code, r²SCAN single point with electric field gradients (13 atoms, 600 k-points): 54 s on 4 vCPUs (Intel Xeon).", "Our DFT code, r²SCAN single point (13 atoms, 600 k-points): 83 s on 4 vCPUs (Intel Xeon).", "Together these used 13 vCPU-minutes."]}}